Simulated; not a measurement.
{"formula": "Fe3Al2Si4", "space_group": "Cmcm", "property": "relaxed structure and ground state", "method": {"name": "PBE", "program": "VASP 6.6.1", "in_general": "The crystal is relaxed with density functional theory in VASP, a plane-wave PAW code, using PBE, a GGA functional, with spin. DFT starts from a learned potential's guess (PET-MAD or PET-OMat) where that lies near the starting structure, and from the starting structure too where the guess goes far. A few collinear magnetic orders are tried wherever a moment survives, and the relaxation keeps the starting symmetry unless such an order lowers it. All this is at 0 K, for perfectly ordered crystals, without zero-point energy, spin–orbit coupling, a Hubbard U or long-range dispersion forces. VASP gives the energies, forces and stresses, and our own optimiser moves the atoms and the cell, with the stress corrected for the finite cutoff."}, "values": {"volume_Å3_per_atom": 12.5, "density_g_per_cm3": 4.93, "formation_energy_eV_per_atom": -0.429, "band_gap_eV": 0.0, "magnetic_order": "none"}, "structure": {"cell": {"a": 3.654, "b": 12.221, "c": 10.078}, "sites": [["Fe", "4c", 0, 0.1473, 0.25], ["Fe", "8f", 0, 0.3502, 0.1256], ["Al", "8f", 0, 0.4425, 0.6092], ["Si", "4c", 0, 0.759, 0.25], ["Si", "4c", 0, 0.9543, 0.25], ["Si", "8f", 0, 0.1805, 0.0134]], "relaxed_in": "PBE", "starting_structure": "a measured one from the Crystallography Open Database", "before_relaxation": {"space_group": "Cmcm", "cell": {"a": 3.669, "b": 12.385, "c": 10.147}, "sites": [["Fe", "4c", 0, 0.1472, 0.25], ["Fe", "8f", 0, 0.351, 0.1254], ["Al", "8f", 0, 0.4425, 0.6086], ["Si", "4c", 0, 0.7604, 0.25], ["Si", "4c", 0, 0.9552, 0.25], ["Si", "8f", 0, 0.1809, 0.015]]}}, "measured": ["Measured at 293 K: a = 3.669 Å, b = 12.385 Å and c = 10.147 Å (Yanson et al., Acta Crystallographica C, 1996; COD 2005762). The relaxed volume is 2.4% smaller. In the measured cell, the relaxed fractional coordinates put every atom within 0.02 Å of its measured place."], "notes_on_the_results": {"notes": ["Relaxed Fe₃Al₂Si₄: space group Cmcm, 18 atoms in the primitive cell, 12.50 Å³ per atom, 4.93 g/cm³", "Neighbours: Fe1 has 5 Si (2 at 2.28, 1 at 2.36 and 2 at 2.42 Å), 4 Al at 2.56 Å and 2 Fe at 2.78 Å. Fe2 has 7 Si at 2.33 to 2.56 Å, 2 Fe at 2.51 and 2.78 Å and 2 Al at 2.54 and 2.62 Å. Al has 4 Fe (1 at 2.54, 2 at 2.56 and 1 at 2.62 Å), 5 Si (2 at 2.56, 2 at 2.63 and 1 at 2.84 Å) and 2 Al at 2.61 and 2.84 Å. Si1 has 6 Fe (2 at 2.28 and 4 at 2.48 Å), 3 Si (1 at 2.39 and 2 at 2.76 Å) and 2 Al at 2.84 Å. Si2 has 5 Fe (1 at 2.36 and 4 at 2.56 Å), 1 Si at 2.39 Å and 4 Al at 2.63 Å. Si3 has 4 Fe (2 at 2.33, 1 at 2.36 and 1 at 2.42 Å), 3 Si (2 at 2.51 and 1 at 2.76 Å) and 2 Al at 2.56 Å.", "Formation energy: −0.429 eV per atom, from ferromagnetic bcc Fe (space group Im-3m), fcc Al (space group Fm-3m) and Si (space group Fd-3m).", "Magnetism: no moments. No lower state came from starting with parallel or opposed spins.", "Band gap (PBE): none, so it is a metal. Its electrons could fill whole bands, but these overlap the next by at least 1.42 eV. The density of states at the Fermi level, averaged over about 0.1 eV, is 0.23 per eV per atom."]}, "run_times": {"this_calculation": ["VASP, PBE single point, 19 runs: from 61 s (18 atoms, 144 k-points, light settings) to 15 min (36 atoms, 72 k-points, spin-polarised, light settings) on 32 vCPUs, summing to 69 min.", "The learned potential PET-OMat, finite-difference Hessian to precondition DFT's relaxation (18 atoms): 10 s on 4 vCPUs (AMD EPYC).", "VASP, PBE relaxation (18 atoms, 96 k-points, 3 steps): 3.0 min on 32 vCPUs (Intel Xeon).", "VASP, PBE single point with band energies (18 atoms, 192 k-points, bands at 131 k-points): 4.1 min on 32 vCPUs (AMD EPYC).", "Together these used 41 vCPU-hours."]}}